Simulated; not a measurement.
{"formula": "VMn2Fe5", "space_group": "I4/mmm", "property": "relaxed structure and formation energy", "method": {"name": "r²SCAN", "program": "dft", "known_error": "On magnetic metals in our tests, it missed measured formation enthalpies by 0.08 eV per atom and volumes by 2% on average. Its competing phases and elements may have used any of our builds. Put on one zero, their energies agreed within 0.13 meV per atom in nine of ten, but about one magnetic run in fifty ended in another state."}, "notes": ["A learned potential took the relaxation's first steps, and DFT finished it. No distortion of lower symmetry was looked for, except any that an order of spins or orbitals brings, so the crystal may be unstable against one.", "The hull is built from a list of measured and predicted phases of these elements, in the same method. Most of those were relaxed by a learned potential and then loosely by DFT, which in a few left the potential's cell as it was.", "In our tests the cohesive energies of 22 transition metals missed by 0.4 eV per atom on average, and a compound carries its elements' errors in proportion.", "The states at the Fermi level are averaged over about 0.1 eV.", "A label such as Fe1 counts that element's sites, in the structure's order.", "The formation energy is relative to bcc V, antiferromagnetic δ-Mn (lower in r²SCAN than its usual form) and ferromagnetic bcc Fe.", "Our list of phases has no other structure of this formula, so none was compared.", "r²SCAN puts the magnetic metals Cr, Fe and Co too low in energy beside many of their compounds, so one that has been made can seem unstable, most of all where that element is among its competing phases. In our tests, the formation energies of CoSb, Co₂P, Zr₂Co, HfCo₂, FeGe, FeSi and Cr₃Si lay about 0.1 to 0.2 eV per atom above measured ones, but those of Pt's alloys with Cr or Fe (CrPt₃, FePt, FePt₃ and Fe₃Pt) lay about as far below.", "r²SCAN can give a metal moments that are too large, or that the real one lacks, and can choose the wrong order."], "values": {"formation_energy_eV_per_atom": 0.051, "energy_above_hull_meV_per_atom": 125, "cohesive_energy_eV_per_atom": 4.26, "band_gap_eV": 0.0, "states_at_fermi_level_per_eV_per_atom": 0.71, "unenhanced_sommerfeld_coefficient_mJ_per_K2_per_mol_of_atoms": 1.68, "density_g_per_cm3": 7.39, "volume_Å3_per_atom": 12.35, "magnetic_order": "ferrimagnetic", "kind_of_order_is_decided_in_this_method": true, "net_moment_μB_per_formula_unit": 16.57, "dimensions_of_bonding": 3, "is_polar": false, "nearest_neighbours_Å": {"Fe–Fe": 2.48, "V–Fe": 2.48, "Mn–Fe": 2.56}, "neighbours": {"V": "12 Fe (8 at 2.48 and 4 at 2.87 Å) and 2 Mn at 3.01 Å", "Mn": "9 Fe (4 at 2.56, 4 at 2.58 and 1 at 2.98 Å), 4 Mn at 2.87 Å and 1 V at 3.01 Å", "Fe1": "8 Fe at 2.48 Å, 4 V at 2.87 Å and 2 Mn at 2.98 Å", "Fe2": "2 V at 2.48 Å, 7 Fe (2 at 2.48, 1 at 2.84 and 4 at 2.87 Å) and 4 Mn (2 at 2.56 and 2 at 2.58 Å)"}, "lowest_mixture_of_other_formulas": [{"formula": "VFe7", "space_group": "I4/mmm", "share_of_atoms": 0.714, "formation_energy_eV_per_atom": -0.08, "structure_is_from": "our own calculations"}, {"formula": "Mn", "share_of_atoms": 0.179}, {"formula": "VMn2", "space_group": "I4/mmm", "share_of_atoms": 0.107, "formation_energy_eV_per_atom": -0.161, "structure_is_by_analogy": true}], "energy_above_that_mixture_meV_per_atom": 125}, "structure": {"cell": {"a": 4.062, "c": 11.98}, "sites": [["V", "2a", 0, 0, 0], ["Mn", "4e", 0, 0, 0.2516], ["Fe", "2b", 0, 0, 0.5], ["Fe", "8g", 0, 0.5, 0.1185]], "relaxed_in": "r²SCAN", "before_relaxation": {"source": "a calculated one from the Alexandria database", "space_group": "I4/mmm", "cell": {"a": 4.003, "c": 11.413}, "sites": [["V", "2a", 0, 0, 0], ["Mn", "4e", 0, 0, 0.2527], ["Fe", "2b", 0, 0, 0.5], ["Fe", "8g", 0, 0.5, 0.1261]]}}, "run_times": {"relaxation_and_ground_state": ["The learned potential PET-OMat, first guess at the structure, which DFT may not use (8 atoms): 12 s on 4 vCPUs (AMD EPYC).", "r²SCAN single point (8 atoms, 100 k-points, spin-polarised): 28 s on 4 vCPUs (AMD EPYC).", "r²SCAN relaxation, 3 runs (spin-polarised): from 24 s (8 atoms, 400 k-points, 14 steps) to 48 s (16 atoms, 200 k-points, 14 steps) on 16 vCPUs (AMD EPYC), summing to 97 s.", "r²SCAN single point, 47 runs (spin-polarised): from 12 s (8 atoms, 288 k-points, light settings) to 43 s (16 atoms, 144 k-points, light settings) on 4 vCPUs (AMD EPYC), summing to 17 min.", "r²SCAN single point, 7 runs (16 atoms, spin-polarised): from 7 s (144 k-points, light settings) to 28 s (480 k-points) on 16 vCPUs (AMD EPYC), summing to 83 s.", "r²SCAN single point with band energies (8 atoms, 864 k-points, bands at 187 k-points, spin-polarised): 14 s on 16 vCPUs (AMD EPYC).", "Together these used 2.0 vCPU-hours."]}}